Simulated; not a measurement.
{"formula": "CdGeAs2", "space_group": "I-42d", "property": "the electronic and static permittivities, Born charges and optical vibrations at Γ", "method": {"name": "the dielectric response, starting from the crystal as relaxed in HSEsol", "program": "our DFT code", "as_run": ["Our DFT code calculated the response to a field and the vibrations at Γ by perturbation theory in HSEsol, for the relaxed crystal. The force constants come from a coarser k-mesh than usual, and are corrected by the change that r²SCAN shows between the two."], "in_general": "Perturbation theory gives the electronic permittivity and, except in most magnets, the Born charges. Where it can't take the ground state's functional, another stands in. Harmonic vibrations give the ions' part. Against measurements, r²SCAN's electronic permittivity was typically 5% off (HSE06's 2%), at worst 31% high or 66% low, and the top frequency 3%. Across 120 crystals, r²SCAN's static permittivity was typically 4% off below 20, and 21% above. Our DFT code gives the electrons' response and force constants. A repeat uses VASP. Our own scripts take slopes where runs give only forces or Berry phases, impose symmetry and sum rules, find the modes, and apply Gonze and Lee's formulas."}, "notes": ["Our DFT code calculated the response to a field and the vibrations at Γ by perturbation theory in HSEsol, for the relaxed crystal. The force constants come from a coarser k-mesh than usual, and are corrected by the change that r²SCAN shows between the two."], "caution": "Some of these results are doubtful; see the notes after them.", "structure": {"cell": {"a": 5.914, "c": 11.223}, "sites": [["Cd", "4a", 0, 0, 0], ["Ge", "4b", 0, 0, 0.5], ["As", "8d", 0.2782, 0.25, 0.125]], "relaxed_in": "HSEsol", "starting_structure": "a calculated one from the Materials Project"}, "values": {"electronic_permittivity": null, "static_permittivity": null, "refractive_index": null, "birefringence": null, "lowest_optical_vibration_at_Γ_in_cm⁻¹": null, "highest_vibration_at_Γ_without_the_longitudinal_shift_in_cm⁻¹": null, "highest_vibration_at_Γ_with_the_longitudinal_shift_in_cm⁻¹": null}, "notes_on_the_results": {"notes": ["This tool's values are printed only as calculated, and are too unsure to count as results. The response to a field didn't converge with the k-points of our usual mesh, and no finer one was run. Our DFT code puts the error of ε∞ at 15.", "Electronic permittivity ε∞, with the ions held: 12.30 in the plane of a and b and 12.44 along c, with a mean of 12.35. Well below the gap and above the vibrations, the mean gives a refractive index of 3.514, and the birefringence is 0.020, with the higher index for a field along c.", "Born charges in e, as means over directions: Cd +2.05 (principal values +1.73, +2.21 and +2.21), Ge +1.96, As −2.01.", "Static permittivity, with the ions free and the cell held: 14.4 in the plane of a and b and 14.1 along c, with a mean of 14.3. Of the 1.94 that the ions add to the mean, 0.54 comes from the vibration at 278 cm⁻¹ (kinetic energy 53% Ge and 47% As), 0.36 from that at 207 cm⁻¹ (73% As and 23% Cd) and 0.34 from that at 161 cm⁻¹ (49% Cd, 29% Ge and 22% As). The polar vibrations' mean frequency, weighted by what each adds and taken over inverse squares, is 196 cm⁻¹. That leaves out those under 97 cm⁻¹, which together add only 0.04.", "Optical vibrations at Γ, without the longitudinal shift, in cm⁻¹: 49* (×2), 75*, 76, 97* (×2), 161* (×2), 189, 196, 197, 203* (×2), 207*, 214, 262, 263* (×2), 277*, 278* (×2). Those marked * are infrared-active. The lowest one's kinetic energy is 61% Cd and 33% As, and the highest one's 53% Ge and 47% As. With the field that a long polar wave brings, the highest frequency in any direction is 288 cm⁻¹."], "on_the_method": {"caveats": ["This tool's values are printed only as calculated, and are too unsure to count as results."]}}, "run_times": {"this_calculation": ["Our DFT code, HSEsol DFPT Γ-point phonons with their ground state (8 atoms, 32 k-points): 5.8 min on 16 vCPUs (AMD EPYC).", "Our DFT code, r²SCAN DFPT Γ-point phonons with their ground state (8 atoms, 32 k-points): 1.9 min on 4 vCPUs (AMD EPYC).", "Our DFT code, r²SCAN DFPT Γ-point phonons with their ground state (8 atoms, 200 k-points): 2.9 min on 16 vCPUs (AMD EPYC).", "Our DFT code, HSEsol single point (8 atoms, 75 k-points): 40 s on 16 vCPUs (AMD EPYC).", "Our DFT code, HSEsol DFPT permittivity and Born charges with their ground state (8 atoms, 75 k-points, 144-point k-mesh for the field's response in a reduced basis, 2×2×2 k-mesh for the exact exchange in that response): 38 min on 32 vCPUs (Intel Xeon).", "Together these used 23 vCPU-hours."]}}